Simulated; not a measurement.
{"formula": "Hf3Ir2Si3", "space_group": "Cmcm", "property": "electric field gradients and quadrupole couplings", "method": {"name": "r²SCAN", "program": "dft", "known_error": "These runs use's own PAW data, which differ from the ground state's."}, "notes": ["The gradients are for atoms at rest. Vzz is the tensor's principal value of largest size. A coupling is the size of eQVzz/h, for the isotope's tabulated quadrupole moment Q (Stone, IAEA, INDC(NDS)-0833, 2021). A site's number counts its element's sites in the structure's order.", "Spin–orbit coupling is left out, which can move the gradients at and beside Hf and Ir. In our tests it moved some heavy elements' by next to nothing, and Bi's in Bi₂Se₃ by over half."], "caution": "Some of these results are doubtful; see the notes after them.", "structure": {"cell": {"a": 3.923, "b": 10.271, "c": 12.857}, "sites": [["Hf", "4c", 0, 0.1404, 0.25], ["Hf", "8f", 0, 0.4299, 0.119], ["Ir", "8f", 0, 0.2783, 0.5838], ["Si", "4c", 0, 0.844, 0.25], ["Si", "8f", 0, 0.1019, 0.0421]], "relaxed_in": "r²SCAN", "starting_structure": "a guess, made by putting other elements into another crystal's structure, and relaxing or resizing it with learned potentials"}, "values": {"sites": {"Hf1": {"Vzz_1e21_V_per_m2": -15.0, "asymmetry": 0.15, "isotope": "177Hf", "quadrupole_coupling_size_MHz": 1220, "highest_NQR_line_MHz": 261}, "Hf2": {"Vzz_1e21_V_per_m2": 8.33, "asymmetry": 0.41, "isotope": "177Hf", "quadrupole_coupling_size_MHz": 679, "highest_NQR_line_MHz": 143}, "Ir": {"Vzz_1e21_V_per_m2": -6.56, "asymmetry": 0.95, "Vzz_axis": "at 56° to its shortest bond (to Si)", "isotope": "191Ir", "quadrupole_coupling_size_MHz": 129, "highest_NQR_line_MHz": 73.8}, "Si1": {"Vzz_1e21_V_per_m2": 1.83, "asymmetry": 0.92}, "Si2": {"Vzz_1e21_V_per_m2": 1.61, "asymmetry": 0.67}}}, "ground_state": {"method": "r²SCAN", "program": "dft", "energy_above_hull_meV_per_atom": 46, "magnetic_order": "none"}, "notes_on_the_results": {"notes": ["By Löwdin's projections in the DFT code, Ir's d orbitals hold 8.07 electrons, and dxy + dx²−y² − (dxz + dyz)/2 − dz² is 0.00, with z along the axis of Vzz. These counts move charge from anions to cations, so they compare only between sites with like neighbours, and to about 0.03 electron. A positive imbalance makes Vzz more positive, but uneven p orbitals, which aren't counted, often outweigh it.", "The gradient at Ir is less sure than the known error says.", "At Hf1, Hf2, Si1 and Si2, a coarser mesh of k-points may change the gradient by up to a quarter, or by 0.04 × 10²¹ V/m² where it is small.", "Where the asymmetry is near 1, Vzz's sign and axis say little."]}, "run_times": {"this_property": ["r²SCAN single point with electric field gradients (16 atoms, 768 k-points): 3.4 min on 4 vCPUs (Intel Xeon).", "r²SCAN single point with electric field gradients on a coarser k-mesh as a check (16 atoms, 450 k-points): 66 s on 4 vCPUs (Intel Xeon).", "r²SCAN single point (16 atoms, 450 k-points): 17 s on 16 vCPUs (AMD EPYC).", "Together these used 22 vCPU-minutes."]}}